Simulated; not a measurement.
{"formula": "LaNiCuGa2", "space_group": "P4/nmm", "property": "Bader charges", "method": {"name": "r²SCAN, with Bader's analysis of the density", "program": "our DFT code", "known_error": "In our tests on over 100 crystals, our DFT code's and VASP's mean charges of an element differed by 0.01 e in the median, and by about 0.3 e at most, in perchlorates, where our DFT code's match a calculation with all the electrons."}, "notes": ["A Bader charge is not an oxidation state: in a salt it's usually smaller, and in an alloy it also counts how the atoms share the space.", "Our own script averages the atoms' charges, and gives any maximum of the density on a bond between two like atoms of a non-metal or metalloid to those atoms.", "Electrons between the atoms, as in an electride, count as an atom's unless the density has a maximum there."], "values": {"mean_charges_e": {"La": 1.54, "Ni": -0.53, "Cu": -0.62, "Ga": -0.19}, "mean_basin_volumes_Å3": {"La": 21.6, "Ni": 15.7, "Cu": 17.2, "Ga": 17.5}}, "structure": {"origin_choice": 2, "cell": {"a": 4.241, "c": 9.939}, "sites": [["La", "2c", 0.25, 0.25, 0.2422], ["Ni", "2a", 0.75, 0.25, 0], ["Cu", "2c", 0.25, 0.25, 0.6335], ["Ga", "2b", 0.75, 0.25, 0.5], ["Ga", "2c", 0.25, 0.25, 0.8867]], "relaxed_in": "r²SCAN", "starting_structure": "a calculated one from the Open Quantum Materials Database"}, "ground_state": {"method": "r²SCAN", "program": "our DFT code", "energy_above_hull_meV_per_atom": 25, "magnetic_order": "none"}, "run_times": {"this_property": ["Our DFT code, r²SCAN single point with Bader charges (10 atoms, 576 k-points): 42 s on 4 vCPUs (AMD EPYC)."]}}